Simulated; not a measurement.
{"step": "CoCp(CO)2* → Co(CO)2* + (Cp)*", "covered_by": "(Cp)*, 3 in the cell, or 1.9 a nm²", "abbreviations": {"Cp": "cyclopentadienyl, C5H5"}, "face": "CoSi(100)", "about": "Part of a network of reactions for the thermal atomic layer deposition of CoSi on itself. The slab was cut from the crystal at rev-vdW-DF2's lattice (a = 4.419 Å), and is 7.5 Å thick, with its lowest 50% of atoms held and Co and Si outermost. In rev-vdW-DF2 it had the lowest surface energy, by only 1 to 3%, of 29 endings of 6 low-index faces that aren't polar, each in its smallest cell, at chemical potentials midway between those of the film's equilibria with its two neighbouring solids. In rev-vdW-DF2's tests of this slab with Cl, CO and an adatom, a finer k-mesh than the energies' moved an energy of adsorption by up to 0.008 eV (0.5%), a wider cell (where the site was the same) by 0.005 eV (0.3%), and more held layers by 0.01 eV (0.7%), where the percentages are of those energies' mean size. The clean slab has no moment in rev-vdW-DF2, but r²SCAN+rVV10 has a magnetic state that is 20 meV an atom lower, which isn't used.", "method": "Plane-wave PAW DFT in our DFT code. rev-vdW-DF2 made the structures and vibrations, from starts that learned potentials proposed, and r²SCAN+rVV10, optB88-vdW and RPBE are single points on those structures. optB88-vdW is close kin to rev-vdW-DF2, so their agreement shows little. RPBE has no dispersion, so it binds large fragments too weakly, to the slab and to each other. A star marks what is adsorbed. Energies are electronic, with no zero-point energy unless they say so. PET-MAD ran with D3 dispersion. The slab is Co64Si64, with its lowest 64 atoms held, in a cell of 1.56 nm² by 25 Å, with a dipole correction. Its k-mesh is 2×2 shifted for structures and 2×2 shifted for energies, which are extrapolated from a Gaussian smearing of 0.2 eV. Each energy had a search for lower electronic states. rev-vdW-DF2's also tested for a magnet, and the other methods have spin only where it found one. In a bond or a structure the slab's atoms are marked (s) and the layer's (l), and z is from the slab's highest atom under the layer alone. Atoms count as bonded within 1.22 times the sum of their covalent radii plus 0.1 Å, and hollows of different stacking aren't told apart. Wavenumbers are with the slab held still, so by the reduced mass the stretch of a bond to one of its atoms is too low, by up to about half where that atom is much the lighter. The layer is held still too, so the stretch of a heavy atom's bond to one of its light atoms can be several times too low. The layer's copies are spectators, and whatever the equation names is added to them. Every structure has that same count, which stay whole on the slab but are arranged anew, and its energy is taken against the layer alone, as its own search arranged it, which needn't be the lowest way. What is added can squeeze the spectators into the rest of a small cell, which can cost more than on a wide face at this coverage. Only a metal atom that is added, bare or in a complex, may bond to spectators, and not if one of its ligands is their like. Any other bond to one counts as another species, and so as another step. Whether such a layer would form, or last at a process's temperature, isn't tested here. Each reactant and product is at its lowest found, in a cell of its own with the whole layer. But CoCp(CO)2* was sought by landing the free molecule, so a lower form may lie behind a barrier. A path may pass through such a form, and the values still count from the given one.", "the_layer_alone_in_rev-vdW-DF2": {"copies_by_their_bonds": {"C to 1 Co (×2); C to 1 Si": 3}}, "search": "The learned potential PET-MAD began 64 scans, tried tops in 160 further arrangements of the spectators, and refined the lowest. Another search began from a low pose of CoCp(CO)2* that DFT had relaxed. DFT tried only the lowest few paths, and a lower one may exist. Moves between sites, of the spectators too, are taken to be faster than the step.", "known_errors": ["Against 15 barriers of small molecules on Ru, Rh, Ir and NiAl, derived from measurements (three are those of functionals that match molecular beams, one of them RPBE), the mean absolute error was 0.41 eV (46% of the mean size) in rev-vdW-DF2, 0.50 (55%) in r²SCAN+rVV10, 0.35 (39%) in optB88-vdW and 0.16 (18%) in RPBE. On average rev-vdW-DF2 put the 7 from the gas 0.56 eV (77%) too low, the 5 splittings on the surface 0.29 eV (31%) too low and the 3 recombinations 0.28 eV (22%) too high. In rev-vdW-DF2, 29 differences between them of over 0.2 eV (0.87 on average) were 58% off, and 86% had the right sign. So rev-vdW-DF2 missed our pass mark (0.2 eV and 25%, with differences under 50% off and 85% right in sign). RPBE met it. Trends between faces are barely tested. No measured case had a halogen, a precursor or a large ligand, or was on Mo or a silicide.", "In all 26 whole reactions that were checked against tabulated enthalpies (of metal halides, carbonyls and RuO₄), all four methods put the way from the gaseous precursor to the film too far uphill, by a mean 1.6 to 1.9 eV a molecule (47% to 57% of the mean size). Their spread doesn't show this error, and how it's shared among the steps is unknown.", "That check is of clean faces. Among spectators only two values were checked, water's binding among O on Ru and CO's barrier to burning among O on Rh (with 0.44 of a layer, against the measured 0.5), and the mean absolute error was 0.18 eV (20% of the mean size) in rev-vdW-DF2, 0.33 (37%) in r²SCAN+rVV10, 0.18 (21%) in optB88-vdW and 0.27 (30%) in RPBE. These are too few for a pass.", "A lower arrangement may exist. A fragment that is no step's reactant has seldom had such a start.", "Of 161 random states and tops on covered faces, a search twice as long from another seed found one lower by over 0.1 eV for 29 (18%), by 1.12 eV at most, and only a higher one for 25. It found one for 1 of the 2 that had none.", "In 14 random cases with no spin in the narrower cells, VASP's r²SCAN+rVV10 gave the saddles' heights over their two ends within 0.008 eV of this program's on average (1.0% of their mean size), and 0.04 eV at worst."], "outcome": "The top is a saddle that was converged on DFT's forces, with a negative curvature along its mode. DFT relaxations from its two sides gave the structures before and after it. Those could stop at 0.05 eV/Å, so either may be a shelf and no true minimum.", "top_above_the_reactants_eV": {"covered": {"rev-vdW-DF2": 0.72, "r²SCAN+rVV10": 0.91, "optB88-vdW": 0.67, "RPBE": 0.91, "range": "0.24 eV, 30% of their mean size (0.24 eV without RPBE)"}}, "top_above_the_free_molecule_eV": {"covered": {"rev-vdW-DF2": -1.26, "r²SCAN+rVV10": -1.41, "optB88-vdW": -1.35, "RPBE": 0.84, "range": "2.25 eV, 185% of their mean size (0.15 eV without RPBE)", "signs": "differ, but only by RPBE's"}}, "entrance": "PET-MAD pressed the molecule through the layer onto the slab and lifted it off in several ways, and DFT relaxed only the highest point of the lowest one or two, with the height of its centre held and springs that keep its bonds from stretching far, which can raise it. A point whose layer then moved by over 0.8 Å is passed over, so the easiest way in may be lower. It lay 4.2 Å from the slab, and at -0.35 eV against the free molecule in rev-vdW-DF2. So no clear barrier over the gas was seen, but the potential may hide one further in.", "rates": {"about": "By transition-state theory, at kT/h over the highest in free energy of the top and the two sides, with no tunnelling, diffusion or count of equivalent paths. Where two fragments meet, a constant is per site, and is to be multiplied by both coverages. The adsorbate's atoms vibrate harmonically on a rigid slab, with imaginary modes and those under 50 cm⁻¹ raised to that, which understates the entropy of what is loosely bound. They leave out the layer's own vibrations and the entropy of its arrangements. The products apart have no energy here, so no rise to them is counted.", "°C": [200, 300, 400], "forward": {"rev-vdW-DF2_zero_point_change_to_the_top_eV": -0.1, "rev-vdW-DF2_prefactor_over_the_top_at_300_°C_per_s": "4.1e+13", "log10_rate_constant_per_s": {"rev-vdW-DF2": [6.9, 8.2, 9.0], "r²SCAN+rVV10": [4.8, 6.5, 7.6], "optB88-vdW": [7.4, 8.6, 9.4], "RPBE": [4.8, 6.5, 7.6], "range": [2.6, 2.1, 1.8], "range_without_RPBE": [2.6, 2.1, 1.8]}}, "from_the_gas": {"about": "Of an ideal gas that is trapped at every collision, and then either leaves or takes this step, on 15 sites a nm². It assumes a free way to where the path begins, which may be a ready hole in the layer, so the real chance may be orders of magnitude lower.", "collisions_per_site_and_s_at_10_Pa": [6000.0, 5500.0, 5000.0], "log10_chance_per_collision_if_the_way_in_is_free": {"rev-vdW-DF2": [0.0, 0.0, 0.0], "r²SCAN+rVV10": [0.0, 0.0, 0.0], "optB88-vdW": [0.0, 0.0, 0.0], "RPBE": [-14.5, -12.9, -11.7], "range": [14.5, 12.9, 11.7], "range_without_RPBE": [0.0, 0.0, 0.0]}}}, "in_rev-vdW-DF2": {"apart": {"CoCp(CO)2*": "Co to 1 Co and 1 Si; C to 1 Co and 1 Si; O to 1 Co; C to 1 Co"}, "along_the_path": {"before": {"eV_against_the_top_on_the_structures_mesh": -0.02, "parting_Co1–C4_Å": 2.36, "bonded": "Co to 1 Co and 2 Si; C to 1 Co (×3)"}, "top": {"eV_against_the_top_on_the_structures_mesh": 0.0, "parting_Co1–C4_Å": 2.71, "bonded": "Co to 1 Co and 2 Si; C to 1 Co (×3)"}, "after": {"eV_against_the_top_on_the_structures_mesh": -0.02, "parting_Co1–C4_Å": 3.14, "bonded": "Co to 2 Co and 2 Si; C to 1 Co (×3)"}}, "at_the_top": {"bonds_to_the_slab_Å": {"Co1–Si(s)": [2.22, 2.32], "Co1–Co(s)": [2.46], "C8–Co(s)": [2.12], "C12–Co(s)": [1.74], "C14–Co(s)": [1.84]}, "own_bonds_Å": {"C2–C4": 1.44, "C4–C6": 1.4, "C6–C8": 1.45, "C2–C10": 1.38, "C8–C10": 1.46, "Co1–C12": 2.05, "C12–O13": 1.2, "Co1–C14": 1.94, "C14–O15": 1.19}, "bader_charge_e": -1.05, "bader_charges_e": {"Co1": 0.16, "C2": -0.05, "C4": -0.1, "C6": -0.08, "C8": -0.17, "C10": -0.06, "C12": 0.62, "O13": -1.12, "C14": 0.68, "O15": -1.11}, "work_function_eV": {"the_layer_alone": 4.33, "with_it": 4.65}, "moment_of_the_cell_μB": 0.41, "wavenumbers_cm-1": "59i 70 79 100 110 130 135 158 162 168 224 230 247 298 338 397 441 444 460 571 580 626 714 748 808 814 853 893 978 997 1041 1061 1104 1232 1292 1355 1391 1469 1720 1770 3043 3113 3118 3134 3144", "to_the_nearest_spectators_Å": ["H11–H(l) 2.19", "O13–H(l) 2.21", "C2–H(l) 2.26"], "structure_Å": "Co1 0.00 0.00 1.24; C2 2.06 -1.77 3.42; H3 1.42 -2.40 4.03; C4 1.85 -0.37 3.18; H5 1.09 0.25 3.66; C6 2.93 0.10 2.42; H7 3.11 1.14 2.15; C8 3.79 -1.01 2.08; H9 4.88 -0.89 2.06; C10 3.21 -2.16 2.77; H11 3.64 -3.16 2.78; C12 -1.70 -1.06 1.65; O13 -1.28 -1.03 2.77; C14 0.20 1.87 1.74; O15 -0.03 2.40 2.77; Si(s) -0.92 0.49 -0.84; Si(s) 1.75 -0.19 -0.11; Co(s) 0.66 1.99 -0.04; Co(s) 3.86 -1.19 -0.03; Co(s) -2.25 -1.18 0.00; H(l) 4.31 -5.24 2.64; H(l) -2.92 0.40 3.12; H(l) 0.70 -3.00 2.10"}}, "notes": ["On the clean face's lowest proposed path DFT found no saddle, as it only rises towards the products, so there is no top to compare."], "doubts": ["Some of these results are doubtful; see the notes after them."], "notes_on_the_results": {"doubts": ["CoCp(CO)2* has a moment, but r²SCAN+rVV10 would make the whole slab a magnet. So that method ran without spin, and its energy includes rev-vdW-DF2's change with spin, of -0.00 eV.", "In rev-vdW-DF2 1 of 6 starts of CoCp(CO)2* didn't stay as they were. The lowest of those became CoCp(CO)* + CO*, 0.10 eV below the given state, which may be short-lived.", "The top has a moment, but r²SCAN+rVV10 would make the whole slab a magnet. So that method ran without spin, and its energy includes rev-vdW-DF2's change with spin, of -0.01 eV."]}, "run_times": ["a search for a fragment's layers with the learned potential PET-MAD (228 atoms): 5,561 s on 16 vCPUs (AMD EPYC).", "anneals by molecular dynamics, and relaxations with a learned potential, and not DFT (158 atoms): 165 s on one shared H100.", "relaxations with a learned potential, and not DFT (158 atoms): 2 s on one shared H100.", "rev-vdW-DF2 relaxation of a slab in our DFT code, 4 runs (158 atoms): 248 to 273 s each on 16 vCPUs (AMD EPYC).", "rev-vdW-DF2 single point on a slab in our DFT code, with a search for lower electronic states, 4 runs (158 to 173 atoms): 52 to 3,069 s each on 16 vCPUs (AMD EPYC, Intel Xeon).", "a search for a fragment's poses with the learned potential PET-MAD (143 atoms): 3,022 s on 16 vCPUs (AMD EPYC).", "a search for a step's saddles with the learned potential PET-MAD, 3 runs (143 to 173 atoms): 6,111 to 15,382 s each on 16 vCPUs (AMD EPYC, Intel Xeon).", "a search for a fragment's poses among spectators with the learned potential PET-MAD (173 atoms): 2,554 s on 16 vCPUs (AMD EPYC).", "rev-vdW-DF2 search for a saddle and its ends in our DFT code, with the learned potential PET-MAD choosing the steps, 2 runs (173 atoms): 3,213 to 16,655 s each on 16 vCPUs (AMD EPYC, Intel Xeon).", "r²SCAN+rVV10 single point on a slab in our DFT code, with a search for lower electronic states, 2 runs (158 to 173 atoms): 296 to 829 s each on 16 vCPUs (AMD EPYC, Intel Xeon).", "optB88-vdW single point on a slab in our DFT code, with a search for lower electronic states, 2 runs (158 to 173 atoms): 69 to 1,413 s each on 16 vCPUs (AMD EPYC, Intel Xeon).", "RPBE single point on a slab in our DFT code, with a search for lower electronic states, 2 runs (158 to 173 atoms): 49 to 676 s each on 16 vCPUs (AMD EPYC).", "rev-vdW-DF2 relaxation of a held top in our DFT code, with the learned potential PET-MAD choosing the steps (173 atoms): 144 s on 16 vCPUs (AMD EPYC).", "rev-vdW-DF2 force constants of an adsorbate by finite differences in our DFT code, 3 runs (173 atoms): 1,630 to 5,923 s each on 16 vCPUs (AMD EPYC, Intel Xeon)."]}